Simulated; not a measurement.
{"formula": "Ca2Au15Sn2", "space_group": "R-3m", "property": "relaxed structure and formation energy", "method": {"name": "r²SCAN", "program": "dft", "known_error": "On alloys and other crystals with few anions or none in our tests, it missed measured formation enthalpies by 0.05 eV per atom and volumes by 1.5% on average. Its competing phases and elements may have used any of our builds. Put on one zero, their energies agreed within 0.13 meV per atom in nine of ten, but about one magnetic run in fifty ended in another state."}, "notes": ["A learned potential took the relaxation's first steps, and DFT finished it. No distortion of lower symmetry was looked for, except any that an order of spins or orbitals brings, so the crystal may be unstable against one.", "The values with spin–orbit coupling rest on a further run, with no atom moved. All the others leave it out.", "The hull is built from a list of measured and predicted phases of these elements, in the same method. Most of those were relaxed by a learned potential and then loosely by DFT, which in a few left the potential's cell as it was.", "In our tests the cohesive energies of 22 transition metals missed by 0.4 eV per atom on average, and a compound carries its elements' errors in proportion.", "The states at the Fermi level are averaged over about 0.1 eV.", "A label such as Au1 counts that element's sites, in the structure's order.", "The formation energy is relative to fcc Ca, fcc Au and grey Sn.", "Our list of phases has no other structure of this formula, so none was compared.", "r²SCAN puts grey tin, the reference for Sn, about 0.1 eV per atom too far below white tin, the metal (against the real difference in Mehl et al., arXiv:2010.07168). So a metal's formation energy can be about 0.1 eV too high for each Sn atom, as our fit to measured intermetallics also finds, with a wide scatter. That changes its energy above the hull only where elemental Sn is a competing phase."], "values": {"formation_energy_eV_per_atom": -0.278, "energy_above_hull_meV_per_atom": 35, "cohesive_energy_eV_per_atom": 3.54, "band_gap_eV": 0.0, "states_at_fermi_level_per_eV_per_atom": 0.33, "unenhanced_sommerfeld_coefficient_mJ_per_K2_per_mol_of_atoms": 0.78, "density_g_per_cm3": 14.14, "volume_Å3_per_atom": 20.22, "magnetic_order": "none", "formation_energy_with_spin_orbit_eV_per_atom": -0.283, "band_gap_with_spin_orbit_eV": 0.0, "states_at_fermi_level_with_spin_orbit_per_eV_per_atom": 0.35, "dimensions_of_bonding": 3, "is_polar": false, "nearest_neighbours_Å": {"Au–Au": 2.76, "Sn–Sn": 2.86, "Ca–Au": 3.24}, "neighbours": {"Ca": "12 Au (6 at 3.24, 3 at 3.38 and 3 at 3.43 Å), 1 Sn at 3.53 Å and 1 Ca at 4.01 Å [6 more Au at 3.86 to 3.94 Å]", "Au1": "8 Au at 2.86 Å and 2 Sn at 2.96 Å", "Au2": "9 Au at 2.82 to 3.33 Å, 2 Ca at 3.24 Å and 2 Sn at 3.63 Å", "Au3": "8 Au at 2.76 to 2.86 Å, 1 Sn at 3.01 Å and 2 Ca at 3.38 and 3.43 Å", "Sn": "1 Sn at 2.86 Å, 12 Au (3 at 2.96, 3 at 3.01 and 6 at 3.63 Å) and 1 Ca at 3.53 Å"}, "lowest_mixture_of_other_formulas": [{"formula": "CaAu6", "space_group": "C2/c", "share_of_atoms": 0.737, "formation_energy_eV_per_atom": -0.388, "structure_is_from": "OQMD"}, {"formula": "AuSn", "space_group": "P6_3/mmc", "share_of_atoms": 0.21, "formation_energy_eV_per_atom": -0.13, "structure_is_from": "the Materials Project"}, {"formula": "Au", "share_of_atoms": 0.053}], "energy_above_that_mixture_meV_per_atom": 35}, "structure": {"cell": {"a": 9.775, "c": 13.93}, "sites": [["Ca", "6c", 0, 0, 0.3561], ["Au", "9d", 0.5, 0, 0.5], ["Au", "18f", 0.3409, 0, 0], ["Au", "18h", 0.1627, 0.8373, 0.5029], ["Sn", "6c", 0, 0, 0.1025]], "relaxed_in": "r²SCAN", "before_relaxation": {"source": "a calculated one from the Alexandria database", "space_group": "R-3m", "cell": {"a": 9.804, "c": 14.25}, "sites": [["Ca", "6c", 0, 0, 0.3571], ["Au", "9d", 0.5, 0, 0.5], ["Au", "18f", 0.3403, 0, 0], ["Au", "18h", 0.1631, 0.8369, 0.5024], ["Sn", "6c", 0, 0, 0.1009]]}}, "notes_on_the_results": {"notes": ["The relaxed crystal is itself among the listed phases, one from Alexandria.", "No lower state came from starting with parallel spins."]}, "run_times": {"relaxation_and_ground_state": ["The learned potential PET-MAD, first guess at the structure, which DFT may not use (19 atoms): 18 s on 4 vCPUs (Intel Xeon).", "r²SCAN single point, 5 runs (19 atoms): from 14 s (32 k-points, spin-polarised) to 48 s (256 k-points) on 4 vCPUs, summing to 2.0 min.", "r²SCAN relaxation (19 atoms, 108 k-points, 5 steps): 50 s on 4 vCPUs (Intel Xeon Platinum 8375C).", "r²SCAN single point with band energies (19 atoms, 112 k-points, bands at 101 k-points): 64 s on 4 vCPUs (AMD EPYC 9R45).", "r²SCAN single point with density of states (19 atoms, 54 k-points, 432-point k-mesh for the density of states): 23 s on 4 vCPUs (AMD EPYC 9R45).", "r²SCAN+SOC single point with density of states (19 atoms, 54 k-points, 432-point k-mesh for the density of states): 80 s on 16 vCPUs (Intel Xeon).", "Together these used 40 vCPU-minutes."]}}